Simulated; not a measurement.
{"defect": "a dangling bond on Si, backed by two Si and one Ge (a centre of the Pb family)", "passivant": "OH", "place": "0.9 Å into the Si₀.₅Ge₀.₅ from interface 1, strained Si₀.₅Ge₀.₅(001) under SiO₂", "stack": "SiO₂ on strained Si₀.₅Ge₀.₅(001)", "series": ["one dangling bond's passivants (at H106, a dangling bond on Si, backed by two Si and one Ge (a centre of the Pb family)) in a stack of SiO₂ on strained Si₀.₅Ge₀.₅(001), by the passivant", "OH on the dangling bonds in a stack of SiO₂ on strained Si₀.₅Ge₀.₅(001)", "OH, at the dangling bond that H106 leaves in a stack of SiO₂ on Si(001) (model 3), and in stacks of the same bonding, by the channel's share of Ge"], "model": "The clean cell has 208 atoms and is 10.9 × 10.9 Å in the plane. It repeats 18 Å of Si₀.₅Ge₀.₅ and 12 Å of amorphous SiO₂, with no vacuum. In the plane the Si₀.₅Ge₀.₅ has r²SCAN's lattice constant of Si (a = 5.444 Å). The alloy is ordered, but its atoms that bond to the film's anions are all Si, and so are those that bear H. Its band edges are those of a 16-atom cell, which in r²SCAN lay within 0.06 eV (about 10% of the gap) of the mean of six random 64-atom ones. The film is one small, fully bonded network of about 2.2 g/cm³, which stands in for the glass. The channel's atoms with one, two and three bonds to O number 2, 5 and 2 at interface 1, and 2, 5 and 0 at interface 2. The cell has the bonds of a model of SiO₂ on Si(001). That is one of 48 networks that were annealed by switching bonds under a model of springs, with six H atoms on chosen sorts of site. The learned potential PET-MAD relaxed the lowest, and r²SCAN chose among eight for a low energy, a clean gap, a small field in the channel and a usual density. The cell was aged until 47 anneals and pushes with PET-MAD proposed nothing that r²SCAN put 0.01 eV lower. r²SCAN then relaxed its atoms and its period. A real interface has many local structures, and this is only one. The disorder of so small a cell leaves a built-in field of about 0.5 V/nm in the film, in HSE06, which shifts its levels with depth.", "method": "Plane-wave PAW DFT in our DFT code, with waves that fade out about a cutoff of 510 eV and end at 561, the one k-point (¼, ¼, ¼) and 0.01 eV of Gaussian smearing. The meta-GGA r²SCAN and the screened hybrid HSE06 each relaxed all the atoms, at a fixed lattice. The learned potential PET-MAD, which knows no charge, relaxed 10 starts of the bare defect and 50 with the passivant, and proposed their forms. Rough neutral single points, and then the relaxed states' orbitals, suggested which charges could be stable with the Fermi level between about -1.6 and 2.5 eV on HSE06's scale below. No charge past ±4 was tried, nor past ±2 in a cell that differs from the clean one only by an O atom or an added H. r²SCAN relaxed the likeliest forms, and any that were built by rule, with the charge +1, 0 or −1 when bare and 0 with the passivant. In each charge that the passivated one held, it also relaxed any new form among the lowest two that another learned potential found from those forms and 32 or more distortions. For the passivated defect that search had two rounds, whose starts and forms are counted together, repeats included. The second had more and other distortions, and handed up to twice as many forms to r²SCAN. HSE06 relaxed the lowest of them, and further starts. Each charge's lowest state was then solved again with a free spin and a search for lower electronic states. A charge counts only if it stays at the defect, and its periodic images are removed by this study's own solution of Komsa and Pasquarello's model for layered dielectrics. The single points are only of the charges that HSE06 holds. So small a cell can't show a shallow level. A layer's band edges are calculated apart, in the same functional on a k-mesh, and lined up by the potential at its inner atoms. They are the bulk material's, and lack a thin layer's confinement, though a monolayer's are those of the lone sheet. A crystal's have r²SCAN's shift from spin–orbit coupling, which nothing else has, and a glass's lie in the tails of its bands. No energy has vibrations or temperature.", "known_errors": "Against 10 measured activation energies of H₂'s reaction with dangling bonds and of the H's loss, with zero-point terms, HSE06 was 0.35 eV off on average (16% of their size). That missed our marks, but beat predicting no change between like cases. The others' mean misses were: HISS 0.36 eV (17%), r²SCAN 0.39 eV (18%). At the Si and Ge of a channel, its barriers counted from H₂ in the gas were on average 0.33 eV too low (21%), and its energies to free an H atom 0.48 eV too high (18%). Some of the measured barriers count from H₂ dissolved in the oxide, which could move that first error by 0.1 eV (6%) either way. Those are all in Si, SiGe, SiC or SiO₂, and no other material's, passivant's or step's energy was checked. r²SCAN's anharmonic X–H stretches were on average 2.6% from 12 measured ones, some of them on free surfaces. That failed our check, as it did no better between like cases than predicting no change. Against 10 measured levels of dangling bonds at Si and SiC under SiO₂, HSE06 was 0.58 eV off on average (28% of the gap). That failed our check, as it did no better between like cases than predicting no change. On Si its +1/0 levels were on average 0.31 eV too low (28%), and its 0/−1 levels 0.13 eV too high (12%). On SiC those of a C adatom over a second-layer C, which may not be the measured centre, were 2.01 eV too high (62%). Against 46 measured levels of main-group defects in bulk crystals, placed in the middle of such stacks' channels, HSE06 gave a value for 43, and was 0.13 eV off on average (7% of the gap). That missed our marks, but beat predicting no change between like cases. Against 24 measured levels of transition metals placed likewise, HSE06 was 0.18 eV off on average (13% of the gap). That passed our check. Against 9 measured levels in insulators, which are less surely assigned, HSE06 gave a value for 7, and was 0.54 eV off on average (8% of the insulator's calculated gap), mostly too low. That missed our marks, but beat predicting no change between like cases. Against 36 measured valence offsets at insulators, HSE06 was 0.73 eV off on average (36% of their size), mostly too low. That missed our marks, but beat predicting no change between like cases. HSE06's isotropic hyperfine couplings were a median of 22% from 9 measured ones. That missed our marks, but beat predicting no change between like cases. This stack's HSE06 barrier for electrons from Si₀.₅Ge₀.₅ into amorphous SiO₂, as a mean over its interfaces, is 0.70 eV (23%) under one laboratory's measurement. A 4×4 k-mesh moved r²SCAN's formation energies of seven defects by up to 0.03 eV (about 1%) in a stack on Si that is 12 Å wide, and a Si vacancy's by 0.18 eV (about 5%) in one of 11 Å. The search for forms had one round unless the method says two, and it can miss a lower one, above all in a glass. After one round, a harder search put some charge over 0.1 eV lower in r²SCAN in 18 of 70 random defects, by 0.55 eV on average (19% of those formation energies) and up to 1.3. After two, a third round did so in 8 of 50 others, by 0.47 eV on average (23% of those formation energies) and up to 1.0. A state with fewer than two unpaired electrons had our DFT code's light search for lower electronic states, and its standard one lowered none of 180 such states. In 139 defects, VASP's r²SCAN levels on the same structures differed by 0.02 eV on average (0.8% of the first layer's HSE06 gap). In 73 cases drawn at random, a wider search from another seed found a passivated form over 0.1 eV lower in r²SCAN for 21, by up to 3.44 eV (74% of its binding energy). In 69 cases, VASP's r²SCAN binding energy on the same structures differed by 0.03 eV on average (0.5%).", "notes": ["The stack was built round an H atom at this site, so a larger passivant may have less room than one that was there as the insulator grew.", "In each charge the search preferred forms in which the passivant stays as a cap on that atom. One with other bonds can be lower.", "Bare: At a level outside the gap of Si₀.₅Ge₀.₅, one of the two charges would in time give its carrier to those bands. It stays at the defect here, since this thin cell's gap is wider or its own atoms hold it.", "With the passivant: In HSE06 these atoms have left their sites in the clean stack, by up to 2.8 Å: in charge 0, O107. The energies and levels of such a charge include that rearrangement.", "With the passivant: No other charge was run, as no form had an orbital at the defect that could take one in that range. This cell can't show a shallow level."], "conventions": "Edges, levels and orbitals count from each functional's own valence edge of Si₀.₅Ge₀.₅, where that layer comes nearest to the bare defect. A built-in field makes that edge vary with depth, which moves any energy that changes the charge. A binding energy is what it takes to remove the passivant, and a reaction energy is negative where passivation gives energy off. An energy at an edge or at mid-gap has the Fermi level there in Si₀.₅Ge₀.₅, and each defect in its lowest held charge. Atoms keep their numbers in the clean stack, added ones follow those, and z runs across the layers. Each near atom is at its periodic image nearest the defect, so a bond may cross the cell's edge. An IAO charge is an atom's charge in our DFT code's intrinsic atomic orbitals.", "band_edges_eV": {"HSE06": {"Si₀.₅Ge₀.₅": {"valence": 0.0, "conduction": 0.74}, "amorphous SiO₂": {"valence": -3.99, "conduction": 3.48}}, "HISS": {"Si₀.₅Ge₀.₅": {"valence": 0.0, "conduction": 0.98}, "amorphous SiO₂": {"valence": -4.53, "conduction": 4.01}}, "TASK": {"Si₀.₅Ge₀.₅": {"valence": 0.0, "conduction": 0.72}, "amorphous SiO₂": {"valence": -3.8, "conduction": 4.69}}, "r²SCAN": {"Si₀.₅Ge₀.₅": {"valence": 0.0, "conduction": 0.42}, "amorphous SiO₂": {"valence": -3.37, "conduction": 2.99}}, "G₀W₀ from HSE06, in the bulk crystal, on HSE06's scale, with no like correction to the defect's levels": {"known_error": "G₀W₀'s edges aren't shown to be better than the hybrids'. It has no vertex terms or vibrations, its gap of Si is 1.41 eV, or 26% over the 1.12 measured at room temperature, and a start from r²SCAN made seven crystals' gaps 6 to 15% narrower.", "Si₀.₅Ge₀.₅": {"valence": -0.55, "conduction": 0.43}}}, "binding_energy_eV": {"against a free OH radical": {"with both in charge 0": {"HSE06": 4.84, "HISS": 4.98, "r²SCAN": 4.93}, "at the valence edge": {"HSE06": 4.84, "HISS": 4.98, "r²SCAN": 4.93}, "at mid-gap": {"HSE06": 4.77, "HISS": 4.98, "r²SCAN": 4.82}, "at the conduction edge": {"HSE06": 4.4, "HISS": 4.61, "r²SCAN": 4.61}}}, "reaction_energy_at_mid-gap_eV": {"exchanging atoms with O₂ molecules and H₂ molecules": {"HSE06": -4.38, "HISS": -4.75, "r²SCAN": -4.37}, "from H₂O, giving off 1/2 H₂": {"HSE06": -1.77, "HISS": -1.99, "r²SCAN": -1.88}}, "effect on the gap of Si₀.₅Ge₀.₅": {"bare, it has a deep level in the gap; with the passivant, it is neutral across the gap": ["HSE06", "HISS", "r²SCAN"]}, "lowest_held_charges_as_the_Fermi_level_rises_through_that_gap": {"bare": {"HSE06": ["0", "−1"], "HISS": ["0", "−1"], "TASK": ["0", "−1"], "r²SCAN": ["0", "−1"]}, "passivated": {"HSE06": ["0"], "HISS": ["0"], "r²SCAN": ["0"]}}, "charge_transition_levels_eV": {"bare": {"+1/0": {"HSE06": -0.37, "HISS": -0.34, "TASK": -0.56}, "0/−1": {"HSE06": 0.3, "HISS": 0.62, "TASK": 0.09, "r²SCAN": 0.1}}, "passivated": "No deep level was found."}, "agreement_of_the_functionals": {"spread_of_the_binding_energy_at_mid-gap": "0.21 eV, or 4% of HSE06's binding energy", "all_give_the_reaction_with_the_elements_one_sign": true, "all_give_one_effect_on_the_gap": true}, "bare_at_mid-gap_in_HSE06": [{"charge": "−1", "net_spin_moment_mu_B": 0, "atoms": [{"atom": "Si100", "bonds_angstrom": {"Si105": 2.309, "Si92": 2.338, "Ge93": 2.435}, "bond_angles_degrees": [90.0, 100.4, 102.4], "iao_charge": -0.28, "iao_charge_in_the_clean_stack": 0.06}], "largest_move_of_a_host_atom_angstrom": {"within 5 Å": 0.42, "beyond": 0.05}, "localised_orbitals": [{"eV": -0.02, "spin": "both", "filling": 1.0, "share_on_the_near_atoms": 0.61, "largest_shares": {"Si100": 0.31, "Si105": 0.06, "Ge103": 0.05}}], "included_correction_for_periodic_images_eV": 0.05}], "passivated_in_HSE06": [{"charge": "0", "net_spin_moment_mu_B": 0, "atoms": [{"atom": "O209", "bonds_angstrom": {"H210": 0.959, "Si100": 1.652}, "bond_angles_degrees": [119.9], "iao_charge": -0.82}, {"atom": "H210", "bonds_angstrom": {"O209": 0.959}, "iao_charge": 0.41}, {"atom": "Si100", "bonds_angstrom": {"O209": 1.652, "Si105": 2.301, "Si92": 2.306, "Ge93": 2.412}, "bond_angles_degrees": [101.2, 103.5, 111.5, 112.0, 112.8, 116.2], "iao_charge": 0.54, "iao_charge_in_the_clean_stack": 0.06}, {"atom": "Si89", "bonds_angstrom": {"Si97": 2.332, "Si104": 2.339, "Si83": 2.355, "Ge86": 2.383}, "bond_angles_degrees": [97.3, 103.6, 103.9, 105.2, 115.7, 128.7], "iao_charge": -0.18, "iao_charge_in_the_clean_stack": 0.49}, {"atom": "O107", "bonds_angstrom": {"Si97": 1.625, "Si102": 1.631}, "bond_angles_degrees": [141.0], "iao_charge": -0.9, "iao_charge_in_the_clean_stack": -0.91}, {"atom": "Si97", "bonds_angstrom": {"O197": 1.617, "O108": 1.62, "O107": 1.625, "Si89": 2.332}, "bond_angles_degrees": [101.1, 107.1, 107.6, 111.4, 114.5, 114.9], "iao_charge": 1.47, "iao_charge_in_the_clean_stack": 1.45}, {"atom": "Si102", "bonds_angstrom": {"H109": 1.461, "O107": 1.631, "Si94": 2.291, "Ge91": 2.331}, "bond_angles_degrees": [102.2, 105.1, 107.4, 111.0, 111.1, 119.8], "iao_charge": 0.73, "iao_charge_in_the_clean_stack": 0.01}], "new_bonds_angstrom": {"Si89–Si97": 2.33, "Si100–O209": 1.65, "Si102–O107": 1.63, "O209–H210": 0.96}, "broken_bonds_angstrom": {"Si89–O107": 3.36, "Si97–Si102": 3.07}, "largest_move_of_a_host_atom_angstrom": {"within 5 Å": 2.75, "beyond": 1.24}, "included_correction_for_periodic_images_eV": 0.0, "near_atoms_angstrom": {"O209": [-0.46, 0.14, -0.02], "H210": [-0.25, 0.63, 0.77], "Si100": [0.71, -0.77, -0.75], "Si105": [2.07, -1.83, 0.77], "Ge93": [2.31, 0.56, -1.96], "Si92": [-0.49, -2.14, -2.17], "O108": [-1.11, 2.8, -0.71], "O174": [2.65, -0.53, 1.62], "O197": [-2.71, 1.45, 1.03], "Si97": [-2.57, 2.18, -0.41], "O172": [1.38, 1.28, 3.17], "O200": [1.46, -2.84, 1.93], "Si89": [-3.19, 0.64, -2.05], "O190": [-2.24, -3.12, 0.53], "Si135": [2.38, 0.02, 3.12], "Si83": [-1.81, -0.68, -3.43], "Ge82": [0.93, 1.98, -3.38], "Si99": [-1.5, -3.74, -0.78], "O192": [-2.52, 0.46, 3.35], "Si138": [-3.18, 1.7, 2.55], "Si104": [-4.76, -0.54, -0.77], "Ge103": [3.66, -3.2, -0.36], "O107": [-3.59, 3.43, -0.23], "Ge86": [-4.52, 1.87, -3.6], "Ge91": [-3.03, -4.88, -2.19], "Si94": [4.96, 3.26, -2.32], "Si102": [-4.44, 4.51, -1.1], "H109": [-5.22, 5.39, -0.23]}}], "hydrogen's_vibrations_in_r²SCAN": {"charge": "0", "stretches_with_only_that_bond's_atoms_moving_per_cm": [{"bond": "O209–H210", "length_angstrom": 0.962, "with_H": {"harmonic": 3808, "anharmonic_fundamental": 3636}, "with_D": {"harmonic": 2772, "anharmonic_fundamental": 2681}}]}, "higher_forms_with_the_passivant": {"charge 0": {"r²SCAN": [{"eV_higher": 0.12, "net_spin_moment_mu_B": 0, "new_bonds_angstrom": {"Si89–Si97": 2.34, "Si100–O209": 1.65, "Si104–O107": 1.61, "O209–H210": 0.97}, "broken_bonds_angstrom": {"Si89–Si104": 2.98, "Si97–O107": 2.99}}, {"eV_higher": 0.28, "net_spin_moment_mu_B": 0, "new_bonds_angstrom": {"Si100–O209": 1.64, "O209–H210": 0.97}}, {"eV_higher": 0.31, "net_spin_moment_mu_B": 0, "new_bonds_angstrom": {"Si100–O209": 1.65, "O209–H210": 0.97}}, {"eV_higher": 0.36, "net_spin_moment_mu_B": 0, "new_bonds_angstrom": {"Si100–O209": 1.66, "O209–H210": 0.96}}, {"eV_higher": 1.79, "net_spin_moment_mu_B": 0, "new_bonds_angstrom": {"Si97–O209": 1.78, "Si100–O209": 1.89, "O209–H210": 0.98}, "broken_bonds_angstrom": {"Si97–Si102": 3.3}}]}}, "run_times": ["r²SCAN relaxation in our DFT code, 6 runs (207 to 208 atoms): 57 to 195 s each on 16 vCPUs (AMD EPYC).", "search of the defect's forms with the learned potential PET-MAD, 3 runs (207 to 209 atoms): 131 to 207 s each on 16 vCPUs (Intel Xeon).", "r²SCAN single point with a search for lower states in our DFT code, 5 runs (207 to 208 atoms): 113 to 352 s each on 16 vCPUs (AMD EPYC).", "r²SCAN rough single points on the proposed forms in our DFT code, 5 runs (207 to 209 atoms): 35 to 392 s each on 16 vCPUs (Intel Xeon, Intel Xeon 6975P-C, Intel Xeon Platinum 8259CL).", "HSE06 relaxation in our DFT code (208 atoms): 292 s on 16 vCPUs (AMD EPYC).", "HSE06 single point with a search for lower states in our DFT code, 3 runs (207 to 208 atoms): 31 to 33 s each on one H200.", "HSE06 relaxation in our DFT code, 2 runs (207 atoms): 13 to 28 s each on one H200.", "HSE06 relaxation in our DFT code, 2 runs (207 to 209 atoms): 24 to 48 s each on one H100.", "HSE06 single point with a search for lower states in our DFT code, 2 runs (207 to 209 atoms): 33 to 40 s each on one H100.", "HISS single point with a search for lower states in our DFT code, 3 runs (207 atoms): 61 to 65 s each on one H200.", "HISS single point with a search for lower states in our DFT code, 2 runs (208 to 209 atoms): 48 to 64 s each on one H100.", "TASK single point with a search for lower states in our DFT code, 4 runs (207 to 208 atoms): 99 to 508 s each on 16 vCPUs (AMD EPYC).", "r²SCAN relaxation in our DFT code, 10 runs (208 to 209 atoms): 11 to 19 s each on one H100.", "relaxations with a learned potential, and not DFT, 2 runs (209 atoms): 4 to 9 s each on one shared H100.", "r²SCAN single point with a search for lower states in our DFT code, 2 runs (209 atoms): 11 to 16 s each on one H100.", "r²SCAN displacements of hydrogen in our DFT code (209 atoms): 641 s on 16 vCPUs (Intel Xeon Platinum 8259CL)."]}